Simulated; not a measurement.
{"formula": "RbNaS", "space_group": "P4/nmm", "property": "Seebeck coefficient against doping and temperature", "of": {"carriers": "electrons"}, "method": {"name": "Boltzmann equation at a constant relaxation time, on r²SCAN's bands with spin–orbit coupling and without rVV10", "program": "The DFT code and BoltzTraP2 26.3.1", "known_error": "In our only tests with gaps over 1 eV in r²SCAN, on three oxides and TiCoSb, whose gaps reach 2.2 eV, it fell short of all 14 measured coefficients, typically by a third."}, "notes": ["BoltzTraP2 interpolated the bands from 82 k-points that symmetry leaves distinct, and misses further points near the edges by about 3 meV.", "Each mass is that of one parabolic band with as many electrons and the same conductivity or Seebeck coefficient.", "The values without an axis are for grains of all orientations side by side.", "While one sign of carrier conducts, the coefficient depends on how the relaxation time changes with energy, and not on its length. The second set of values has scattering in proportion to the density of states, which in doped crystals missed measurements by more, nearly always falling short, and sometimes had the wrong sign.", "The highest power factor is sought among the dopings of 10¹⁷ to 10²¹ per cm³ that give the coefficient the carriers' own sign, and leave the Fermi level within 0.5 eV of the gap.", "Doping only moves the Fermi level in the static crystal's bands, which is crude at 10²¹ per cm³. Phonon drag and polarons are left out, and whether the crystal can be so doped or so heated isn't calculated.", "The remaining notes are on the crystal's structure and ground state.", "The gap in r²SCAN+rVV10 is typically 20 to 30% too narrow, by our tests."], "caution": "Some of these results are doubtful; see the notes after them.", "structure": {"origin_choice": 2, "cell": {"a": 4.664, "c": 7.508}, "sites": [["Rb", "2c", 0.25, 0.25, 0.3509], ["Na", "2a", 0.75, 0.25, 0], ["S", "2c", 0.25, 0.25, 0.7943]], "relaxed_in": "r²SCAN+rVV10", "starting_structure": "a measured one from the Crystallography Open Database"}, "values": {"net_doping_per_cm3": [1e+18, 1e+19, 1e+20, 1e+21], "seebeck_coefficient_microvolt_per_K": {"300 K": [-341, -158, -44, null], "600 K": [-432, -239, -85, null], "900 K": [-486, -290, -120, null]}, "seebeck_coefficient_with_scattering_by_density_of_states_microvolt_per_K": {"300 K": [-292, -119, -25, null], "600 K": [-381, -192, -51, null], "900 K": [-433, -240, -77, null]}, "seebeck_coefficient_by_axis_microvolt_per_K": {"a": {"300 K": [-341, -158, -44, null], "600 K": [-431, -239, -84, null], "900 K": [-485, -290, -119, null]}, "c": {"300 K": [-342, -159, -44, null], "600 K": [-432, -240, -85, null], "900 K": [-486, -291, -121, null]}}, "conductivity_over_relaxation_time_1e18_per_ohm_m_s": {"300 K": [0.09, 0.89, 8.1, null], "600 K": [0.087, 0.86, 7.9, null], "900 K": [0.083, 0.83, 7.7, null]}, "conductivity_over_relaxation_time_by_axis_1e18_per_ohm_m_s": {"a": {"300 K": [0.088, 0.87, 7.9, null], "600 K": [0.085, 0.84, 7.8, null], "900 K": [0.082, 0.81, 7.6, null]}, "c": {"300 K": [0.093, 0.92, 8.4, null], "600 K": [0.09, 0.89, 8.3, null], "900 K": [0.087, 0.86, 8.1, null]}}, "fermi_level_above_the_conduction_band_bottom_eV": {"300 K": [-0.04, 0.04, 0.24, null], "600 K": [-0.13, 0.0, 0.23, null], "900 K": [-0.24, -0.06, 0.21, null]}, "conductivity_mass_in_electron_masses": {"300 K": [0.31, 0.32, 0.35, null], "600 K": [0.33, 0.33, 0.35, null], "900 K": [0.34, 0.34, 0.36, null]}, "seebeck_mass_in_electron_masses": {"300 K": [0.3, 0.31, 0.32, null], "600 K": [0.31, 0.31, 0.32, null], "900 K": [0.31, 0.31, 0.32, null]}, "highest_power_factor_over_relaxation_time_1e10_W_per_m_K2_s": {"300 K": 2.3, "600 K": 6.3, "900 K": 11}, "doping_at_that_power_factor_per_cm3": {"300 K": 2e+19, "600 K": 4e+19, "900 K": 8e+19}, "seebeck_coefficient_at_that_power_factor_microvolt_per_K": {"300 K": -130, "600 K": -135, "900 K": -136}, "gap_of_these_bands_eV": 3.02}, "ground_state": {"method": "r²SCAN+rVV10", "program": "dft", "energy_above_hull_meV_per_atom": 0, "magnetic_order": "none"}, "notes_on_the_results": {"notes": ["The bands have a gap of 3.02 eV, against a gap of 3.05 eV without spin–orbit coupling.", "Within 0.3 eV of their bottom, the conduction bands have minima at Γ (one valley).", "A null Seebeck coefficient at one doping is where the Fermi level would lie over 0.5 eV beyond the gap, which wasn't calculated.", "The remaining notes are on the crystal's structure and ground state.", "Learned potentials relaxed some other structures of this formula and put them higher, and DFT didn't calculate them, so one may still be lower."]}, "run_times": {"this_property": ["r²SCAN single point, 2 runs (6 atoms): 6 s (75 k-points) and 9 s (256 k-points) on 4 vCPUs (AMD EPYC).", "r²SCAN single point with band energies, 3 runs (6 atoms, 75 k-points): from 4 s (bands at 5 k-points) to 10 s (bands at 63 k-points) on 4 vCPUs (AMD EPYC), summing to 22 s.", "r²SCAN+SOC single point with band energies, 2 runs (6 atoms, 75 k-points): 9 s (bands at 52 k-points) and 11 s (bands at 39 k-points) on 16 vCPUs (Intel Xeon).", "r²SCAN+SOC single point with band energies (6 atoms, 75 k-points, bands at 19 k-points): 6 s on 4 vCPUs (AMD EPYC).", "BoltzTraP2, band interpolation and Boltzmann transport (6 atoms, 8 bands, 82 irreducible k-points): 4 s on 4 vCPUs (AMD EPYC).", "BoltzTraP2, band interpolation and search for valleys (6 atoms, 8 bands, 82 irreducible k-points): 2 s on 4 vCPUs (AMD EPYC).", "Together these used 8.6 vCPU-minutes."]}}